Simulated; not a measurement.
{"formula": "CdSeO4", "space_group": "Pmn2_1", "property": "elastic stiffness", "method": {"name": "r²SCAN, from the stresses under strains of about 1% with the atoms relaxed, at 0 K", "program": "dft", "known_error": "In our tests of r²SCAN on semiconductors and insulators without moments, the bulk modulus was typically 6% from the measured one (167 crystals), and the shear modulus 4%, mostly too high (57)."}, "notes": ["The constants are the independent ones, in Voigt's notation, with x along a and y in the plane of a and b.", "The first three moduli are a polycrystal's, as Hill's means of Reuss's and Voigt's bounds, and they give the sound speeds and the Debye temperature. The hydrostatic bulk modulus is a single crystal's, in the limit of zero pressure. The minimum conductivity is Cahill's estimate of what vibrations alone would carry in the same solid fully disordered, at high temperature, and isn't the crystal's.", "An elastically stable crystal can still have unstable vibrations.", "The remaining notes are on the crystal's structure and ground state.", "The gap in r²SCAN is typically 20 to 30% too narrow, by our tests."], "structure": {"cell": {"a": 6.602, "b": 4.948, "c": 4.968}, "sites": [["Cd", "2a", 0, 0.1024, 0], ["Se", "2a", 0, 0.653, 0.4604], ["O", "2a", 0, 0.3308, 0.3901], ["O", "2a", 0, 0.6895, 0.7883], ["O", "4b", 0.1958, 0.8082, 0.3179]], "relaxed_in": "r²SCAN", "starting_structure": "a calculated one from the Materials Cloud three-dimensional crystals database, as copied in the data set Massive Atomic Diversity"}, "values": {"bulk_modulus_GPa": 58.1, "shear_modulus_GPa": 24.8, "young_modulus_GPa": 65.1, "poisson_ratio": 0.31, "elastically_stable": true, "elastic_constants_GPa": {"C11": 123, "C12": 48.5, "C13": 58.1, "C22": 75.4, "C23": 27.4, "C33": 89.2, "C44": 37.2, "C55": 20.7, "C66": 19.7}, "density_g_per_cm3": 5.23, "hydrostatic_bulk_modulus_GPa": 54.4, "bulk_modulus_bounds_GPa": [54.4, 61.8], "shear_modulus_bounds_GPa": [23.8, 25.8], "universal_anisotropy_index": 0.54, "bulk_over_shear_modulus": 2.34, "young_moduli_along_x_y_z_GPa": [71.3, 56.0, 61.4], "linear_compressibilities_along_x_y_z_per_TPa": [0.44, 10.1, 7.81], "longitudinal_sound_speed_km_per_s": 4.18, "transverse_sound_speed_km_per_s": 2.18, "mean_sound_speed_km_per_s": 2.44, "debye_temperature_K": 305, "minimum_lattice_thermal_conductivity_W_per_m_K": 0.84}, "ground_state": {"method": "r²SCAN", "program": "dft", "energy_above_hull_meV_per_atom": 8, "magnetic_order": "none"}, "notes_on_the_results": {"notes": ["The remaining notes are on the crystal's structure and ground state.", "The crystal lies 8 meV per atom above another structure of this formula, one from the Materials Project in space group Cmcm."]}, "run_times": {"this_property": ["r²SCAN relaxation in a fixed cell for the elastic constants, 6 runs (12 atoms, 96 k-points, 5 steps): 14 to 23 s each on 16 vCPUs (AMD EPYC), summing to 1.8 min.", "r²SCAN relaxation in a fixed cell for the elastic constants (12 atoms, 96 k-points, 2 steps): 24 s on 4 vCPUs (AMD EPYC).", "Together these used 30 vCPU-minutes."]}}